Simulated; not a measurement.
{"material": "YC₂ on AlGaAs₂(110)", "family": "metallic compounds on III–V and II–VI semiconductors", "design": {"semiconductor": "AlGaAs2", "face": "(110)", "contact": "YC2"}, "name": "YC₂ on AlGaAs₂(110)", "semiconductor": "AlGaAs2", "semiconductor_face": "(110)", "contact": "YC2", "contact_structure": "relaxed from COD 1532420", "contact_space_group": "I4/mmm", "spin": "none, so any magnetic order is left out", "terminating_element": null, "segregated_element": null, "method": "Periodic cells of alternating semiconductor and contact, each with two interfaces and its own orientation of the contact, which takes the strain. The learned potential PET-MAD chose each cell's endings and arrangement. Our DFT code then relaxed all but the semiconductor's middle in r²SCAN (PAW, 480 eV). A barrier joins r²SCAN's Fermi level to the bulk's HSE06 band edges through the electrostatic potential in that middle, with spin–orbit coupling in the valence edge. It and the interface energy are means of the cell's two interfaces. The interface energy is against the bulk semiconductor and the strained contact, whose strain energy is the learned potential's, at the chemical potentials given, which are in the middle of any range that is left free, and against the pure element for any added atoms. That with no reservoir has each cell at the potentials that favour it least, of those that the two crystals allow with the difference between the two mixed elements held as given. A relaxation has settled once its forces are under 0.12 eV/Å and the next step promises under 0.03 eV, or once they are under 0.35 eV/Å and two steps have gained under 0.03 eV.", "check_against_measurements": {"summary": "This method failed its comparison with measurements on such contacts. Against 47 published barriers of cleanly laid contacts on III–V crystals, nearly all pure metals and two on an antimony-covered face, it was 0.30 eV off (root mean square), and 0.19 eV too low on average. The difference between two contacts on one crystal was 0.22 eV off, which is worse than the 0.17 eV of predicting none, though the difference between two semiconductors under one metal did beat that. These compounds, the ordered alloys and interface energies are unchecked. So these values are this method's, and aren't known to be a real contact's.", "properties": {}}, "notes": ["arsenic's chemical potential is against its layers as r²SCAN relaxed them, which lie much further apart than in grey arsenic", "every interface is clean and at 0 K; the search lets the outer 3 to 4 Å of each crystal mix, which for a reactive metal can take up most or all of the contact, as that may be only 11 Å thick", "the search is short and can miss the lowest arrangement, and the barriers have no image lowering or band bending", "the k-mesh is shifted to leave out the zone's centre, so states at a band's very edge aren't sampled; a negative barrier means that the Fermi level lies in the band, and its size is rough", "VASP supplied the band edges' small steps from the k-mesh to the true extrema, and the spin–orbit shift", "the two mixed elements' chemical potentials differ as the energies of formation of AlAs and GaAs do, or as nearly as the contact allows", "AlGaAs₂ is an ordered crystal, which stands for the alloy with equal parts", "a parent compound's calculated gap is 0.2 to 0.4 eV too narrow, so this crystal's is probably narrower than the real alloy's"], "caution": "Some of these results are doubtful; see the notes after them.", "electron_barrier_eV": 0.56, "hole_barrier_eV": 1.18, "hse06_band_gap_eV": 1.74, "interface_energy_J_per_m2": -0.25, "interface_energy_with_no_reservoir_J_per_m2": 0.38, "values_are": "means over the cells", "cells_without_a_result": 0, "barrier_standard_error_eV": 0.13, "barrier_standard_error_is": "from these cells' scatter", "chemical_potentials_against_the_elements_eV": {"Al": -0.79, "Ga": -0.45, "As": -0.45, "Y": -0.67, "C": -0.34}, "cells": [{"contact_face": "(101)", "contact_strains_percent": [4.2, -5.6], "area_angstrom2": 91.0, "formula": "C56Al28As60Ga30Y37", "electron_barrier_eV": 0.29, "hole_barrier_eV": 1.45, "interface_energy_J_per_m2": -0.39, "rough_electron_barriers_at_the_semiconductors_upper_and_lower_faces_from_the_field_in_its_middle_eV": [0.36, 0.23], "k_mesh": [4, 4, 1], "largest_force_eV_per_angstrom": 0.085, "relaxation_settled": true, "thickest_mixed_layer_angstrom": 1.5, "contact_atoms": 93, "contact_atoms_over_3.6_angstrom_from_the_semiconductors": 69, "structure_from_the_learned_potential": {"lattice_angstrom": [[8.029, 5.667, 0.0], [-8.029, 5.667, 0.0], [-0.79, 4.896, 45.168]], "species": ["Y", "Y", "Y", "Y", "Y", "Y", "Y", "C", "C", "C", "C", "C", "C", "C", "C", "C", "C", "C", "C", "C", "C", "Y", "Y", "Y", "Y", "Y", "Y", "Y", "As", "As", "Ga", "Ga", "Ga", "As", "As", "Y", "Al", "Al", "Al", "As", "As", "As", "Al", "As", "As", "As", "As", "As", "Ga", "Ga", "Ga", "Ga", "Al", "Al", "Al", "Al", "As", "As", "As", "As", "Ga", "As", "Ga", "As", "Ga", "As", "Ga", "As", "Al", "Al", "Al", "Al", "As", "As", "As", "As", "Ga", "As", "Ga", "As", "Ga", "As", "Ga", "As", "Al", "Al", "Al", "Al", "As", "As", "As", "As", "Ga", "As", "Ga", "As", "Ga", "As", "Ga", "As", "Al", "Al", "Al", "Al", "As", "As", "As", "As", "Ga", "As", "Ga", "As", "Ga", "As", "Ga", "As", "As", "As", "As", "As", "Al", "Al", "Al", "Al", "Ga", "Ga", "Ga", "Ga", "As", "As", "As", "As", "As", "As", "As", "Al", "Al", "Al", "Al", "As", "Y", "As", "Ga", "Ga", "Ga", "As", "As", "As", "Y", "Y", "Y", "Y", "Y", "Y", "Y", "C", "C", "C", "C", "C", "C", "C", "C", "C", "C", "C", "C", "C", "C", "Y", "Y", "Y", "Y", "Y", "Y", "Y", "C", "C", "C", "C", "C", "C", "C", "C", "C", "C", "C", "C", "C", "C", "Y", "Y", "Y", "Y", "Y", "Y", "Y", "C", "C", "C", "C", "C", "C", "C", "C", "C", "C", "C", "C", "C", "C"], "cartesian_positions_angstrom": [[0.287, 0.845, -19.402], [-4.305, 5.663, -19.364], [-0.844, 4.88, -19.379], [1.449, 8.129, -19.372], [-2.027, 8.96, -19.362], [4.868, 7.244, -19.361], [2.587, 4.035, -19.344], [0.008, 10.098, -18.215], [1.166, 6.006, -18.194], [-4.592, 3.58, -18.184], [-2.311, 6.863, -18.182], [-1.164, 2.798, -18.18], [4.544, 5.15, -18.128], [2.239, 1.94, -18.108], [-1.312, 1.66, -17.547], [-2.444, 5.74, -17.521], [3.293, 8.137, -17.489], [1.004, 4.895, -17.503], [-0.139, 9.006, -17.502], [-5.938, 6.489, -17.452], [4.382, 4.077, -17.353], [6.441, 5.272, -16.477], [2.971, 6.093, -16.44], [-0.402, 6.929, -16.482], [-2.764, 3.687, -16.437], [0.613, 2.883, -16.337], [-3.904, 7.628, -16.332], [1.856, 10.069, -16.32], [-1.792, 1.801, -14.342], [1.706, 7.483, -14.293], [-4.044, 5.422, -14.235], [0.16, 11.362, -14.202], [0.004, 5.293, -14.184], [-5.884, 7.246, -14.126], [-2.026, 7.028, -14.119], [3.981, 6.841, -12.769], [1.753, 8.707, -12.093], [-1.996, 8.451, -12.114], [-1.799, 2.982, -12.079], [4.029, 4.169, -12.172], [-4.026, 4.215, -12.066], [-0.162, 10.114, -12.058], [2.065, 2.762, -12.003], [0.168, 4.321, -11.964], [2.037, 7.106, -10.139], [5.986, 7.101, -10.108], [-2.007, 7.083, -10.069], [-6.007, 7.04, -10.014], [-3.998, 5.624, -10.014], [4.028, 5.505, -10.024], [0.012, 5.712, -9.975], [-0.023, 11.354, -9.982], [2.028, 8.489, -8.049], [-1.999, 8.469, -8.036], [-2.023, 2.828, -8.037], [1.998, 2.808, -8.024], [0.003, 4.231, -8.032], [-0.003, 9.888, -8.03], [-4.01, 4.23, -8.019], [4.014, 4.208, -7.998], [-4.015, 5.667, -6.022], [2.007, 7.089, -6.022], [8.029, 5.667, -6.022], [-2.007, 7.089, -6.022], [0.0, 5.667, -6.022], [-2.007, 1.422, -6.022], [4.015, 5.667, -6.022], [2.007, 1.422, -6.022], [2.007, 8.5, -4.015], [-2.007, 8.5, -4.015], [-2.007, 2.833, -4.015], [2.007, 2.833, -4.015], [-4.015, 4.245, -4.015], [0.0, 9.911, -4.015], [0.0, 4.245, -4.015], [4.015, 4.245, -4.015], [-4.015, 5.667, -2.007], [2.007, 7.089, -2.007], [8.029, 5.667, -2.007], [-2.007, 7.089, -2.007], [0.0, 5.667, -2.007], [-2.007, 1.422, -2.007], [4.015, 5.667, -2.007], [2.007, 1.422, -2.007], [2.007, 8.5, 0.0], [-2.007, 8.5, 0.0], [-2.007, 2.833, 0.0], [2.007, 2.833, 0.0], [-4.015, 4.245, 0.0], [0.0, 9.911, 0.0], [0.0, 4.245, 0.0], [4.015, 4.245, 0.0], [-4.015, 5.667, 2.007], [2.007, 7.089, 2.007], [8.029, 5.667, 2.007], [-2.007, 7.089, 2.007], [0.0, 5.667, 2.007], [-2.007, 1.422, 2.007], [4.015, 5.667, 2.007], [2.007, 1.422, 2.007], [2.007, 8.5, 4.015], [-2.007, 8.5, 4.015], [-2.007, 2.833, 4.015], [2.007, 2.833, 4.015], [-4.015, 4.245, 4.015], [0.0, 9.911, 4.015], [0.0, 4.245, 4.015], [4.015, 4.245, 4.015], [-4.015, 5.667, 6.022], [2.007, 7.089, 6.022], [8.029, 5.667, 6.022], [-2.007, 7.089, 6.022], [0.0, 5.667, 6.022], [-2.007, 1.422, 6.022], [4.015, 5.667, 6.022], [2.007, 1.422, 6.022], [-4.017, 4.227, 8.005], [4.015, 4.213, 8.009], [-0.007, 9.89, 8.023], [0.0, 4.223, 8.034], [-2.001, 8.469, 8.035], [1.998, 2.806, 8.034], [2.023, 8.489, 8.039], [-2.029, 2.825, 8.041], [-0.043, 11.361, 9.967], [-4.01, 5.63, 9.985], [0.02, 5.696, 9.982], [4.02, 5.513, 10.039], [-6.023, 7.044, 10.038], [-2.01, 7.062, 10.053], [2.035, 7.098, 10.118], [5.987, 7.12, 10.135], [-0.203, 10.06, 11.999], [-4.036, 4.215, 12.015], [0.204, 4.366, 12.018], [1.767, 8.724, 12.024], [2.042, 2.728, 12.068], [-1.79, 3.055, 12.083], [-2.03, 8.391, 12.114], [4.019, 4.148, 12.174], [4.001, 6.84, 12.817], [-2.084, 6.921, 14.103], [-0.033, 11.246, 14.16], [-4.111, 5.36, 14.19], [0.165, 5.474, 14.208], [-5.997, 7.115, 14.167], [1.742, 7.691, 14.285], [-1.777, 1.914, 14.333], [0.536, 2.954, 16.287], [-4.011, 7.764, 16.317], [1.721, 10.23, 16.342], [-2.895, 3.721, 16.431], [-0.541, 7.094, 16.477], [2.8, 6.245, 16.511], [6.263, 5.468, 16.504], [2.56, 4.102, 17.398], [0.267, 0.925, 17.459], [-2.056, 9.024, 17.472], [-0.885, 4.975, 17.468], [-4.313, 5.766, 17.49], [4.8, 7.385, 17.548], [1.439, 8.236, 17.566], [2.403, 3.003, 18.101], [-1.02, 3.854, 18.133], [-2.207, 7.909, 18.16], [0.125, 11.162, 18.169], [-4.468, 4.672, 18.192], [1.28, 7.103, 18.231], [4.649, 6.269, 18.24], [0.964, 4.976, 19.35], [4.376, 4.154, 19.362], [-5.928, 6.617, 19.356], [-0.195, 9.079, 19.373], [-2.476, 5.822, 19.373], [-1.348, 1.78, 19.372], [3.25, 8.251, 19.416], [-2.769, 3.716, 20.701], [-0.489, 6.964, 20.686], [0.658, 2.899, 20.676], [2.943, 6.134, 20.721], [1.791, 10.202, 20.708], [-3.942, 7.738, 20.699], [6.382, 5.349, 20.695], [-2.909, 2.604, 21.333], [-0.605, 5.841, 21.3], [0.522, 1.794, 21.317], [2.817, 5.004, 21.32], [1.664, 9.088, 21.336], [-4.064, 6.624, 21.329], [-1.785, 9.897, 21.313], [-2.063, 7.798, 22.576], [0.218, 11.045, 22.587], [1.372, 6.987, 22.586], [-4.362, 4.535, 22.598], [2.52, 2.907, 22.585], [4.805, 6.169, 22.596], [-0.91, 3.75, 22.576], [-2.355, 5.7, 23.827], [-0.075, 8.949, 23.84], [1.079, 4.887, 23.842], [3.366, 8.102, 23.859], [-5.818, 6.474, 23.859], [4.51, 4.054, 23.864], [-1.23, 1.663, 23.857], [-2.498, 4.587, 24.454], [-0.195, 7.833, 24.468], [0.954, 3.766, 24.458], [3.226, 6.993, 24.496], [-5.944, 5.356, 24.481], [-3.647, 8.596, 24.476], [6.667, 6.214, 24.482]]}, "structure_relaxed_in_r2scan": {"lattice_angstrom": [[8.029, 5.667, 0.0], [-8.029, 5.667, 0.0], [-0.801, 4.897, 45.167]], "species": ["Y", "Y", "Y", "Y", "Y", "Y", "Y", "C", "C", "C", "C", "C", "C", "C", "C", "C", "C", "C", "C", "C", "C", "Y", "Y", "Y", "Y", "Y", "Y", "Y", "As", "As", "Ga", "Ga", "Ga", "As", "As", "Y", "Al", "Al", "Al", "As", "As", "As", "Al", "As", "As", "As", "As", "As", "Ga", "Ga", "Ga", "Ga", "Al", "Al", "Al", "Al", "As", "As", "As", "As", "Ga", "As", "Ga", "As", "Ga", "As", "Ga", "As", "Al", "Al", "Al", "Al", "As", "As", "As", "As", "Ga", "As", "Ga", "As", "Ga", "As", "Ga", "As", "Al", "Al", "Al", "Al", "As", "As", "As", "As", "Ga", "As", "Ga", "As", "Ga", "As", "Ga", "As", "Al", "Al", "Al", "Al", "As", "As", "As", "As", "Ga", "As", "Ga", "As", "Ga", "As", "Ga", "As", "As", "As", "As", "As", "Al", "Al", "Al", "Al", "Ga", "Ga", "Ga", "Ga", "As", "As", "As", "As", "As", "As", "As", "Al", "Al", "Al", "Al", "As", "Y", "As", "Ga", "Ga", "Ga", "As", "As", "As", "Y", "Y", "Y", "Y", "Y", "Y", "Y", "C", "C", "C", "C", "C", "C", "C", "C", "C", "C", "C", "C", "C", "C", "Y", "Y", "Y", "Y", "Y", "Y", "Y", "C", "C", "C", "C", "C", "C", "C", "C", "C", "C", "C", "C", "C", "C", "Y", "Y", "Y", "Y", "Y", "Y", "Y", "C", "C", "C", "C", "C", "C", "C", "C", "C", "C", "C", "C", "C", "C"], "cartesian_positions_angstrom": [[0.303, 0.843, -19.407], [-4.306, 5.688, -19.372], [-0.849, 4.871, -19.391], [1.449, 8.128, -19.386], [-2.034, 8.962, -19.348], [4.875, 7.232, -19.382], [2.593, 4.03, -19.347], [0.017, 10.123, -18.219], [1.128, 6.018, -18.19], [-4.614, 3.627, -18.208], [-2.342, 6.874, -18.188], [-1.177, 2.817, -18.212], [4.538, 5.175, -18.162], [2.229, 1.962, -18.117], [-1.305, 1.664, -17.598], [-2.457, 5.736, -17.547], [3.293, 8.158, -17.551], [0.975, 4.888, -17.531], [-0.154, 9.006, -17.544], [-5.922, 6.492, -17.48], [4.4, 4.087, -17.39], [6.425, 5.311, -16.514], [2.965, 6.118, -16.509], [-0.452, 6.96, -16.508], [-2.776, 3.687, -16.488], [0.6, 2.876, -16.366], [-3.931, 7.676, -16.361], [1.836, 10.097, -16.367], [-1.795, 1.817, -14.342], [1.698, 7.468, -14.304], [-4.053, 5.411, -14.219], [0.14, 11.381, -14.209], [-0.025, 5.294, -14.203], [-5.893, 7.234, -14.106], [-2.063, 6.997, -14.09], [3.974, 6.802, -12.853], [1.762, 8.689, -12.117], [-1.994, 8.441, -12.125], [-1.817, 2.981, -12.086], [4.039, 4.17, -12.07], [-4.034, 4.198, -12.047], [-0.153, 10.099, -12.068], [2.067, 2.771, -12.015], [0.155, 4.312, -11.968], [2.034, 7.122, -10.13], [5.993, 7.117, -10.096], [-1.998, 7.08, -10.062], [-6.015, 7.039, -10.015], [-3.997, 5.627, -10.024], [4.029, 5.554, -9.995], [0.024, 5.709, -9.99], [-0.031, 11.35, -10.0], [2.024, 8.497, -8.056], [-1.995, 8.475, -8.044], [-2.015, 2.837, -8.042], [1.998, 2.81, -8.035], [0.007, 4.243, -8.023], [-0.002, 9.902, -8.023], [-4.009, 4.242, -8.009], [4.015, 4.217, -7.988], [-4.015, 5.667, -6.022], [2.007, 7.089, -6.022], [8.029, 5.667, -6.022], [-2.007, 7.089, -6.022], [0.0, 5.667, -6.022], [-2.007, 1.422, -6.022], [4.015, 5.667, -6.022], [2.007, 1.422, -6.022], [2.007, 8.5, -4.015], [-2.007, 8.5, -4.015], [-2.007, 2.833, -4.015], [2.007, 2.833, -4.015], [-4.015, 4.245, -4.015], [0.0, 9.911, -4.015], [0.0, 4.245, -4.015], [4.015, 4.245, -4.015], [-4.015, 5.667, -2.007], [2.007, 7.089, -2.007], [8.029, 5.667, -2.007], [-2.007, 7.089, -2.007], [0.0, 5.667, -2.007], [-2.007, 1.422, -2.007], [4.015, 5.667, -2.007], [2.007, 1.422, -2.007], [2.007, 8.5, 0.0], [-2.007, 8.5, 0.0], [-2.007, 2.833, 0.0], [2.007, 2.833, 0.0], [-4.015, 4.245, 0.0], [0.0, 9.911, 0.0], [0.0, 4.245, 0.0], [4.015, 4.245, 0.0], [-4.015, 5.667, 2.007], [2.007, 7.089, 2.007], [8.029, 5.667, 2.007], [-2.007, 7.089, 2.007], [0.0, 5.667, 2.007], [-2.007, 1.422, 2.007], [4.015, 5.667, 2.007], [2.007, 1.422, 2.007], [2.007, 8.5, 4.015], [-2.007, 8.5, 4.015], [-2.007, 2.833, 4.015], [2.007, 2.833, 4.015], [-4.015, 4.245, 4.015], [0.0, 9.911, 4.015], [0.0, 4.245, 4.015], [4.015, 4.245, 4.015], [-4.015, 5.667, 6.022], [2.007, 7.089, 6.022], [8.029, 5.667, 6.022], [-2.007, 7.089, 6.022], [0.0, 5.667, 6.022], [-2.007, 1.422, 6.022], [4.015, 5.667, 6.022], [2.007, 1.422, 6.022], [-4.01, 4.244, 7.998], [4.019, 4.234, 8.008], [-0.001, 9.907, 8.015], [0.006, 4.24, 8.021], [-1.998, 8.483, 8.045], [2.006, 2.816, 8.045], [2.024, 8.502, 8.047], [-2.018, 2.836, 8.048], [-0.038, 11.37, 9.98], [-3.998, 5.641, 10.0], [0.036, 5.715, 9.981], [4.027, 5.563, 10.038], [-6.016, 7.053, 10.038], [-1.998, 7.079, 10.056], [2.041, 7.121, 10.103], [5.998, 7.134, 10.117], [-0.168, 10.06, 12.002], [-4.025, 4.197, 11.998], [0.191, 4.365, 11.988], [1.794, 8.698, 12.047], [2.056, 2.761, 12.073], [-1.792, 3.043, 12.078], [-2.021, 8.418, 12.134], [4.029, 4.182, 12.12], [4.027, 6.81, 12.999], [-2.088, 6.949, 14.099], [0.03, 11.307, 14.147], [-4.08, 5.354, 14.185], [0.165, 5.44, 14.209], [-5.948, 7.133, 14.149], [1.717, 7.693, 14.302], [-1.686, 1.967, 14.338], [0.551, 2.951, 16.318], [-4.01, 7.754, 16.352], [1.735, 10.173, 16.341], [-2.875, 3.716, 16.47], [-0.551, 7.051, 16.501], [2.798, 6.201, 16.532], [6.261, 5.422, 16.453], [2.543, 4.086, 17.442], [0.242, 0.919, 17.468], [-2.048, 9.027, 17.488], [-0.896, 4.967, 17.528], [-4.336, 5.768, 17.526], [4.808, 7.38, 17.58], [1.414, 8.237, 17.589], [2.4, 2.962, 18.112], [-1.016, 3.822, 18.159], [-2.195, 7.892, 18.15], [0.111, 11.141, 18.147], [-4.475, 4.657, 18.201], [1.29, 7.08, 18.224], [4.668, 6.242, 18.231], [0.95, 4.971, 19.357], [4.375, 4.146, 19.347], [-5.951, 6.613, 19.353], [-0.213, 9.064, 19.368], [-2.495, 5.83, 19.379], [-1.362, 1.768, 19.378], [3.229, 8.251, 19.406], [-2.773, 3.726, 20.7], [-0.494, 6.973, 20.689], [0.664, 2.9, 20.677], [2.942, 6.136, 20.708], [1.79, 10.202, 20.695], [-3.944, 7.748, 20.691], [6.382, 5.344, 20.686], [-2.924, 2.607, 21.324], [-0.618, 5.847, 21.299], [0.515, 1.79, 21.314], [2.818, 5.012, 21.316], [1.66, 9.086, 21.325], [-4.081, 6.636, 21.323], [-1.792, 9.895, 21.31], [-2.072, 7.799, 22.576], [0.207, 11.028, 22.575], [1.358, 6.994, 22.581], [-4.371, 4.542, 22.584], [2.512, 2.907, 22.581], [4.797, 6.167, 22.586], [-0.92, 3.746, 22.563], [-2.366, 5.691, 23.825], [-0.091, 8.947, 23.836], [1.072, 4.879, 23.831], [3.355, 8.116, 23.845], [-5.829, 6.467, 23.846], [4.497, 4.054, 23.858], [-1.234, 1.656, 23.846], [-2.509, 4.573, 24.446], [-0.209, 7.826, 24.46], [0.934, 3.759, 24.45], [3.219, 7.004, 24.475], [-5.968, 5.352, 24.474], [-3.672, 8.596, 24.472], [6.654, 6.211, 24.47]]}}, {"contact_face": "(101)", "contact_strains_percent": [4.4, -5.9], "area_angstrom2": 91.0, "formula": "C56Al28As61Ga31Y36", "electron_barrier_eV": 0.67, "hole_barrier_eV": 1.06, "interface_energy_J_per_m2": -0.11, "rough_electron_barriers_at_the_semiconductors_upper_and_lower_faces_from_the_field_in_its_middle_eV": [0.61, 0.73], "k_mesh": [4, 2, 1], "largest_force_eV_per_angstrom": 0.038, "relaxation_settled": true, "thickest_mixed_layer_angstrom": 1.5, "contact_atoms": 92, "contact_atoms_over_3.6_angstrom_from_the_semiconductors": 71, "structure_from_the_learned_potential": {"lattice_angstrom": [[4.015, 5.667, 0.0], [-12.044, 5.667, 0.0], [-0.688, -2.639, 45.651]], "species": ["Y", "Y", "Y", "Y", "Y", "Y", "Y", "C", "C", "C", "C", "C", "C", "C", "C", "C", "C", "C", "C", "C", "C", "Y", "Y", "Y", "Y", "Y", "Y", "Y", "As", "As", "As", "Ga", "As", "As", "Ga", "Ga", "Ga", "Al", "Al", "Al", "As", "Al", "As", "As", "As", "As", "As", "As", "As", "Ga", "Ga", "Ga", "Ga", "Al", "Al", "Al", "Al", "As", "As", "As", "As", "Ga", "As", "Ga", "As", "Ga", "As", "Ga", "As", "Al", "Al", "Al", "Al", "As", "As", "As", "As", "Ga", "As", "Ga", "As", "Ga", "As", "Ga", "As", "Al", "Al", "Al", "Al", "As", "As", "As", "As", "Ga", "As", "Ga", "As", "Ga", "As", "Ga", "As", "Al", "Al", "Al", "Al", "As", "As", "As", "As", "Ga", "As", "Ga", "As", "Ga", "As", "Ga", "As", "As", "As", "As", "As", "Al", "Al", "Al", "Al", "Ga", "Ga", "Ga", "Ga", "As", "As", "As", "As", "As", "Al", "As", "As", "Al", "As", "Al", "Al", "Y", "Ga", "As", "Ga", "As", "As", "Ga", "As", "Y", "Y", "Y", "Y", "Y", "Y", "Y", "C", "C", "C", "C", "C", "C", "C", "C", "C", "C", "C", "C", "C", "C", "Y", "Y", "Y", "Y", "Y", "Y", "Y", "C", "C", "C", "C", "C", "C", "C", "C", "C", "C", "C", "C", "C", "C", "Y", "Y", "Y", "Y", "Y", "Y", "Y", "C", "C", "C", "C", "C", "C", "C", "C", "C", "C", "C", "C", "C", "C"], "cartesian_positions_angstrom": [[-2.809, 6.1, -19.704], [-5.692, 8.522, -19.682], [-9.147, 6.876, -19.669], [-3.377, 2.06, -19.671], [3.485, 5.321, -19.633], [-6.256, 4.48, -19.653], [0.061, 3.712, -19.627], [-5.078, 6.231, -18.483], [-8.018, 8.614, -18.471], [-1.651, 7.8, -18.468], [1.252, 5.423, -18.422], [-2.206, 3.767, -18.43], [0.693, 1.357, -18.408], [-8.542, 4.547, -18.408], [-5.078, 3.063, -17.75], [-7.482, 9.535, -17.726], [-4.493, 7.121, -17.72], [1.857, 6.347, -17.702], [1.26, 2.282, -17.683], [-1.622, 4.684, -17.698], [-7.982, 5.475, -17.687], [-3.951, 4.804, -16.732], [-0.448, 6.42, -16.674], [-6.802, 7.242, -16.635], [-0.995, 2.361, -16.569], [-10.28, 5.481, -16.556], [2.328, 4.026, -16.513], [-3.306, 8.785, -16.497], [-6.003, 5.179, -14.887], [-5.527, 8.923, -14.687], [-9.761, 7.37, -14.359], [3.82, 5.728, -14.313], [-2.137, 6.859, -14.261], [-2.364, 1.553, -14.192], [0.041, 5.137, -14.181], [-8.309, 5.325, -13.929], [-4.011, 5.485, -13.626], [-6.021, 8.771, -12.203], [-2.069, 8.346, -12.132], [-9.932, 8.486, -12.125], [-8.072, 10.111, -12.142], [-2.024, 2.692, -12.041], [0.002, 4.087, -12.015], [-7.954, 4.262, -11.793], [-4.052, 4.038, -11.781], [-6.012, 7.182, -10.181], [-9.994, 7.098, -10.08], [-2.021, 7.006, -10.073], [-2.027, 1.35, -10.017], [-0.008, 5.582, -10.031], [-8.009, 11.347, -10.028], [-4.071, 5.676, -9.941], [-7.961, 5.75, -9.897], [-6.007, 8.501, -8.067], [-2.01, 8.461, -8.051], [-10.026, 8.494, -8.045], [-2.027, 2.813, -8.035], [-8.014, 9.907, -8.04], [-0.011, 4.204, -8.015], [-8.006, 4.236, -7.995], [-4.04, 4.225, -7.991], [-8.029, 5.667, -6.022], [-6.022, 7.089, -6.022], [-4.015, 5.667, -6.022], [-2.007, 7.089, -6.022], [4.015, 5.667, -6.022], [-10.037, 7.089, -6.022], [0.0, 5.667, -6.022], [-2.007, 1.422, -6.022], [-6.022, 8.5, -4.015], [-6.022, 2.833, -4.015], [2.007, 2.833, -4.015], [-2.007, 2.833, -4.015], [-8.029, 4.245, -4.015], [-4.015, 4.245, -4.015], [-8.029, 9.911, -4.015], [0.0, 4.245, -4.015], [-8.029, 5.667, -2.007], [-6.022, 7.089, -2.007], [-4.015, 5.667, -2.007], [-2.007, 7.089, -2.007], [4.015, 5.667, -2.007], [-10.037, 7.089, -2.007], [0.0, 5.667, -2.007], [-2.007, 1.422, -2.007], [-6.022, 8.5, 0.0], [-6.022, 2.833, 0.0], [-10.037, 8.5, 0.0], [-2.007, 2.833, 0.0], [-8.029, 4.245, 0.0], [-4.015, 4.245, 0.0], [-8.029, 9.911, 0.0], [0.0, 4.245, 0.0], [-8.029, 5.667, 2.007], [-6.022, 7.089, 2.007], [-4.015, 5.667, 2.007], [-2.007, 7.089, 2.007], [4.015, 5.667, 2.007], [-10.037, 7.089, 2.007], [0.0, 5.667, 2.007], [-2.007, 1.422, 2.007], [-6.022, 8.5, 4.015], [-6.022, 2.833, 4.015], [-10.037, 8.5, 4.015], [-2.007, 2.833, 4.015], [-8.029, 4.245, 4.015], [-4.015, 4.245, 4.015], [-8.029, 9.911, 4.015], [0.0, 4.245, 4.015], [-8.029, 5.667, 6.022], [-6.022, 7.089, 6.022], [-4.015, 5.667, 6.022], [-2.007, 7.089, 6.022], [4.015, 5.667, 6.022], [-10.037, 7.089, 6.022], [0.0, 5.667, 6.022], [-2.007, 1.422, 6.022], [-4.015, 4.196, 7.988], [-8.09, 4.222, 8.01], [-8.004, 9.923, 8.039], [0.023, 4.23, 8.043], [-2.036, 8.515, 7.993], [-6.056, 8.455, 8.032], [-1.984, 2.812, 8.046], [-10.002, 8.499, 8.082], [-4.03, 5.62, 9.953], [-0.015, 5.733, 9.977], [-7.968, 11.384, 9.998], [-8.098, 5.539, 10.04], [-2.065, 7.051, 9.934], [-6.082, 6.962, 10.007], [-1.958, 1.421, 10.094], [-10.028, 7.209, 10.275], [-3.995, 4.074, 11.838], [-2.018, 8.423, 11.912], [-7.875, 9.955, 11.995], [-8.068, 4.088, 12.098], [-5.961, 8.282, 12.042], [-0.217, 4.594, 12.123], [-1.937, 2.79, 12.149], [1.869, 3.453, 12.185], [-8.675, 6.625, 13.031], [-4.584, 4.493, 14.123], [-6.055, 6.763, 14.074], [-7.719, 11.135, 14.192], [-1.999, 7.709, 14.229], [-1.825, 1.628, 14.336], [-0.117, 5.772, 14.388], [-9.825, 8.64, 14.638], [-7.153, 4.442, 16.094], [-3.844, 6.421, 16.138], [-6.87, 8.5, 16.22], [-4.1, 2.549, 16.41], [2.384, 5.248, 16.472], [-0.661, 3.607, 16.563], [-10.14, 6.614, 16.545], [-5.399, 9.965, 17.324], [-6.141, 6.111, 17.357], [-2.901, 4.735, 17.387], [-2.595, 7.881, 17.427], [0.348, 6.259, 17.521], [-0.322, 1.106, 17.596], [-8.925, 8.341, 17.627], [-5.515, 6.966, 18.106], [-5.922, 3.066, 18.11], [0.652, 5.172, 18.189], [-8.852, 5.149, 18.159], [-2.528, 3.744, 18.166], [-8.3, 9.288, 18.249], [0.352, 1.966, 18.318], [-4.225, 8.608, 19.341], [-1.379, 6.108, 19.283], [-4.687, 4.614, 19.346], [-7.688, 6.866, 19.422], [-7.088, 10.95, 19.498], [-1.926, 1.933, 19.474], [1.527, 3.568, 19.603], [-9.874, 6.931, 20.838], [2.721, 5.345, 20.837], [-0.834, 3.687, 20.798], [-0.213, 7.765, 20.673], [-3.54, 6.266, 20.668], [-7.032, 4.582, 20.708], [-6.494, 8.593, 20.73], [-9.315, 7.856, 21.536], [-0.712, 0.604, 21.515], [-0.242, 4.626, 21.447], [-3.695, 3.022, 21.393], [-3.008, 7.168, 21.409], [-6.445, 5.486, 21.405], [-5.918, 9.495, 21.442], [-8.149, 9.612, 22.759], [0.445, 2.338, 22.771], [0.987, 6.366, 22.697], [-2.46, 4.764, 22.658], [-5.86, 3.185, 22.695], [-5.275, 7.205, 22.678], [-8.722, 5.537, 22.718], [-10.957, 5.668, 24.019], [1.641, 4.093, 24.001], [-1.841, 2.444, 23.966], [-1.266, 6.478, 23.955], [-4.666, 4.893, 23.966], [-4.103, 8.904, 23.979], [-7.533, 7.257, 23.975], [-10.416, 6.619, 24.694], [2.212, 5.018, 24.689], [-1.259, 3.363, 24.653], [-0.7, 7.403, 24.646], [-4.119, 5.817, 24.672], [-7.562, 4.16, 24.679], [-6.998, 8.192, 24.676]]}, "structure_relaxed_in_r2scan": {"lattice_angstrom": [[4.015, 5.667, 0.0], [-12.044, 5.667, 0.0], [-0.718, -2.591, 45.675]], "species": ["Y", "Y", "Y", "Y", "Y", "Y", "Y", "C", "C", "C", "C", "C", "C", "C", "C", "C", "C", "C", "C", "C", "C", "Y", "Y", "Y", "Y", "Y", "Y", "Y", "As", "As", "As", "Ga", "As", "As", "Ga", "Ga", "Ga", "Al", "Al", "Al", "As", "Al", "As", "As", "As", "As", "As", "As", "As", "Ga", "Ga", "Ga", "Ga", "Al", "Al", "Al", "Al", "As", "As", "As", "As", "Ga", "As", "Ga", "As", "Ga", "As", "Ga", "As", "Al", "Al", "Al", "Al", "As", "As", "As", "As", "Ga", "As", "Ga", "As", "Ga", "As", "Ga", "As", "Al", "Al", "Al", "Al", "As", "As", "As", "As", "Ga", "As", "Ga", "As", "Ga", "As", "Ga", "As", "Al", "Al", "Al", "Al", "As", "As", "As", "As", "Ga", "As", "Ga", "As", "Ga", "As", "Ga", "As", "As", "As", "As", "As", "Al", "Al", "Al", "Al", "Ga", "Ga", "Ga", "Ga", "As", "As", "As", "As", "As", "Al", "As", "As", "Al", "As", "Al", "Al", "Y", "Ga", "As", "Ga", "As", "As", "Ga", "As", "Y", "Y", "Y", "Y", "Y", "Y", "Y", "C", "C", "C", "C", "C", "C", "C", "C", "C", "C", "C", "C", "C", "C", "Y", "Y", "Y", "Y", "Y", "Y", "Y", "C", "C", "C", "C", "C", "C", "C", "C", "C", "C", "C", "C", "C", "C", "Y", "Y", "Y", "Y", "Y", "Y", "Y", "C", "C", "C", "C", "C", "C", "C", "C", "C", "C", "C", "C", "C", "C"], "cartesian_positions_angstrom": [[-2.785, 6.089, -19.695], [-5.677, 8.49, -19.691], [-9.117, 6.845, -19.661], [-3.339, 2.033, -19.651], [3.516, 5.266, -19.657], [-6.243, 4.442, -19.646], [0.089, 3.671, -19.631], [-5.057, 6.212, -18.498], [-7.974, 8.586, -18.486], [-1.622, 7.804, -18.455], [1.281, 5.393, -18.426], [-2.169, 3.766, -18.412], [0.695, 1.325, -18.438], [-8.517, 4.515, -18.44], [-5.055, 3.068, -17.733], [-7.441, 9.526, -17.755], [-4.504, 7.114, -17.727], [1.864, 6.323, -17.7], [1.253, 2.25, -17.703], [-1.581, 4.699, -17.7], [-7.979, 5.442, -17.696], [-3.923, 4.821, -16.702], [-0.431, 6.455, -16.637], [-6.805, 7.214, -16.645], [-0.988, 2.339, -16.562], [-10.267, 5.481, -16.573], [2.362, 3.981, -16.552], [-3.315, 8.796, -16.496], [-6.005, 5.16, -14.854], [-5.571, 8.89, -14.663], [-9.824, 7.378, -14.359], [3.819, 5.706, -14.319], [-2.169, 6.89, -14.278], [-2.363, 1.593, -14.195], [0.063, 5.104, -14.187], [-8.335, 5.315, -13.966], [-4.041, 5.527, -13.599], [-6.034, 8.783, -12.192], [-2.086, 8.376, -12.166], [-9.954, 8.486, -12.126], [-8.092, 10.108, -12.119], [-2.042, 2.721, -12.054], [-0.01, 4.104, -11.986], [-7.978, 4.287, -11.804], [-4.066, 4.057, -11.759], [-6.023, 7.196, -10.17], [-10.011, 7.108, -10.068], [-2.036, 7.028, -10.086], [-2.033, 1.373, -10.016], [-0.02, 5.611, -10.035], [-8.024, 11.357, -10.026], [-4.083, 5.688, -9.938], [-7.976, 5.759, -9.904], [-6.013, 8.512, -8.066], [-2.016, 8.468, -8.059], [-10.034, 8.505, -8.044], [-2.027, 2.825, -8.036], [-8.02, 9.921, -8.034], [-0.014, 4.229, -8.017], [-8.009, 4.249, -7.996], [-4.041, 4.236, -7.986], [-8.029, 5.667, -6.022], [-6.022, 7.089, -6.022], [-4.015, 5.667, -6.022], [-2.007, 7.089, -6.022], [4.015, 5.667, -6.022], [-10.037, 7.089, -6.022], [0.0, 5.667, -6.022], [-2.007, 1.422, -6.022], [-6.022, 8.5, -4.015], [-6.022, 2.833, -4.015], [2.007, 2.833, -4.015], [-2.007, 2.833, -4.015], [-8.029, 4.245, -4.015], [-4.015, 4.245, -4.015], [-8.029, 9.911, -4.015], [0.0, 4.245, -4.015], [-8.029, 5.667, -2.007], [-6.022, 7.089, -2.007], [-4.015, 5.667, -2.007], [-2.007, 7.089, -2.007], [4.015, 5.667, -2.007], [-10.037, 7.089, -2.007], [0.0, 5.667, -2.007], [-2.007, 1.422, -2.007], [-6.022, 8.5, 0.0], [-6.022, 2.833, 0.0], [-10.037, 8.5, 0.0], [-2.007, 2.833, 0.0], [-8.029, 4.245, 0.0], [-4.015, 4.245, 0.0], [-8.029, 9.911, 0.0], [0.0, 4.245, 0.0], [-8.029, 5.667, 2.007], [-6.022, 7.089, 2.007], [-4.015, 5.667, 2.007], [-2.007, 7.089, 2.007], [4.015, 5.667, 2.007], [-10.037, 7.089, 2.007], [0.0, 5.667, 2.007], [-2.007, 1.422, 2.007], [-6.022, 8.5, 4.015], [-6.022, 2.833, 4.015], [-10.037, 8.5, 4.015], [-2.007, 2.833, 4.015], [-8.029, 4.245, 4.015], [-4.015, 4.245, 4.015], [-8.029, 9.911, 4.015], [0.0, 4.245, 4.015], [-8.029, 5.667, 6.022], [-6.022, 7.089, 6.022], [-4.015, 5.667, 6.022], [-2.007, 7.089, 6.022], [4.015, 5.667, 6.022], [-10.037, 7.089, 6.022], [0.0, 5.667, 6.022], [-2.007, 1.422, 6.022], [-4.016, 4.209, 7.981], [-8.083, 4.24, 8.002], [-8.008, 9.936, 8.037], [0.019, 4.244, 8.031], [-2.038, 8.52, 7.999], [-6.054, 8.469, 8.036], [-1.985, 2.819, 8.056], [-10.011, 8.505, 8.087], [-4.037, 5.637, 9.948], [-0.013, 5.736, 9.978], [-7.96, 11.387, 10.013], [-8.095, 5.579, 10.03], [-2.064, 7.056, 9.928], [-6.074, 7.0, 10.01], [-1.957, 1.427, 10.092], [-10.025, 7.221, 10.259], [-4.0, 4.08, 11.802], [-2.01, 8.43, 11.917], [-7.892, 9.93, 11.989], [-8.035, 4.129, 12.046], [-5.935, 8.341, 12.047], [-0.212, 4.588, 12.103], [-1.942, 2.8, 12.166], [1.861, 3.424, 12.187], [-8.585, 6.637, 13.11], [-4.569, 4.525, 14.097], [-5.987, 6.838, 14.065], [-7.672, 11.059, 14.212], [-1.988, 7.712, 14.22], [-1.861, 1.677, 14.357], [-0.156, 5.775, 14.379], [-9.938, 8.624, 14.626], [-7.168, 4.423, 16.1], [-3.823, 6.4, 16.169], [-6.862, 8.491, 16.237], [-4.054, 2.548, 16.398], [2.334, 5.245, 16.427], [-0.675, 3.598, 16.569], [-10.117, 6.58, 16.519], [-5.416, 9.945, 17.369], [-6.148, 6.088, 17.376], [-2.878, 4.724, 17.412], [-2.593, 7.894, 17.425], [0.404, 6.287, 17.556], [-0.311, 1.027, 17.617], [-8.925, 8.294, 17.64], [-5.495, 6.951, 18.092], [-5.902, 3.065, 18.099], [0.624, 5.14, 18.164], [-8.856, 5.13, 18.192], [-2.537, 3.701, 18.173], [-8.307, 9.253, 18.244], [0.352, 1.907, 18.309], [-4.207, 8.588, 19.328], [-1.351, 6.121, 19.254], [-4.626, 4.585, 19.365], [-7.656, 6.829, 19.413], [-7.084, 10.925, 19.519], [-1.93, 1.92, 19.483], [1.522, 3.536, 19.585], [-9.876, 6.921, 20.84], [2.704, 5.325, 20.836], [-0.81, 3.682, 20.806], [-0.2, 7.76, 20.704], [-3.532, 6.268, 20.683], [-7.028, 4.561, 20.716], [-6.478, 8.581, 20.736], [-9.313, 7.85, 21.538], [-0.722, 0.583, 21.517], [-0.224, 4.617, 21.463], [-3.665, 3.016, 21.418], [-2.993, 7.167, 21.427], [-6.447, 5.466, 21.419], [-5.915, 9.483, 21.459], [-8.17, 9.608, 22.759], [0.439, 2.329, 22.764], [0.996, 6.388, 22.704], [-2.452, 4.782, 22.648], [-5.859, 3.176, 22.691], [-5.267, 7.192, 22.673], [-8.732, 5.55, 22.726], [-10.978, 5.672, 24.021], [1.622, 4.087, 24.025], [-1.836, 2.463, 23.994], [-1.259, 6.495, 23.971], [-4.664, 4.892, 23.967], [-4.108, 8.904, 23.976], [-7.531, 7.27, 23.983], [-10.433, 6.622, 24.69], [2.19, 5.029, 24.692], [-1.263, 3.397, 24.668], [-0.697, 7.415, 24.669], [-4.12, 5.823, 24.664], [-7.577, 4.171, 24.67], [-6.999, 8.213, 24.674]]}}, {"contact_face": "(101)", "contact_strains_percent": [5.7, -7.0], "area_angstrom2": 91.0, "formula": "C56Al25As55Ga27Y38", "electron_barrier_eV": 0.7, "hole_barrier_eV": 1.04, "interface_energy_J_per_m2": -0.24, "rough_electron_barriers_at_the_semiconductors_upper_and_lower_faces_from_the_field_in_its_middle_eV": [0.49, 0.92], "depth_of_the_deepest_atom_whose_bonding_differs_from_the_bulks_angstrom": 4.1, "k_mesh": [4, 2, 1], "largest_force_eV_per_angstrom": 0.062, "relaxation_settled": true, "thickest_mixed_layer_angstrom": 1.9, "contact_atoms": 94, "contact_atoms_over_3.6_angstrom_from_the_semiconductors": 73, "structure_from_the_learned_potential": {"lattice_angstrom": [[4.015, 5.667, 0.0], [-12.044, 5.667, 0.0], [-1.933, 3.846, 43.243]], "species": ["Y", "Y", "Y", "Y", "Y", "Y", "Y", "C", "C", "C", "C", "C", "C", "C", "C", "C", "C", "C", "C", "C", "Y", "Y", "Y", "Y", "Y", "Y", "Y", "C", "As", "Ga", "As", "As", "As", "Ga", "Ga", "Y", "As", "Al", "Al", "Al", "Al", "As", "As", "As", "As", "As", "As", "As", "Ga", "Ga", "Ga", "Ga", "Al", "Al", "Al", "Al", "As", "As", "As", "As", "Ga", "As", "Ga", "As", "Ga", "As", "Ga", "As", "Al", "Al", "Al", "Al", "As", "As", "As", "As", "Ga", "As", "Ga", "As", "Ga", "As", "Ga", "As", "Al", "Al", "Al", "Al", "As", "As", "As", "As", "Ga", "As", "Ga", "As", "Ga", "As", "Ga", "As", "Al", "Al", "Al", "Al", "As", "As", "As", "As", "Ga", "As", "Ga", "As", "Ga", "As", "Ga", "As", "As", "As", "As", "Al", "As", "Al", "Al", "Al", "Ga", "Ga", "Ga", "Ga", "As", "As", "As", "As", "Y", "Y", "Al", "As", "As", "As", "Y", "Y", "Y", "Y", "Y", "Y", "Y", "C", "C", "C", "C", "C", "C", "C", "C", "C", "C", "C", "C", "C", "C", "Y", "Y", "Y", "Y", "Y", "Y", "Y", "C", "C", "C", "C", "C", "C", "C", "C", "C", "C", "C", "C", "C", "C", "Y", "Y", "Y", "Y", "Y", "Y", "Y", "C", "C", "C", "C", "C", "C", "C", "C", "C", "C", "C", "C", "C", "C"], "cartesian_positions_angstrom": [[-4.466, 7.954, -19.537], [1.156, 3.102, -19.5], [-7.907, 6.294, -19.509], [-2.304, 1.463, -19.466], [-1.689, 5.509, -19.485], [-5.073, 3.955, -19.479], [-7.328, 10.322, -19.379], [-2.282, 7.529, -18.308], [-5.683, 5.992, -18.323], [-0.148, 0.912, -18.304], [-8.655, 8.187, -18.27], [0.436, 5.012, -18.251], [-2.929, 3.454, -18.188], [-6.025, 7.047, -17.606], [-9.011, 9.219, -17.56], [-0.47, 1.964, -17.581], [-2.484, 8.589, -17.568], [0.119, 6.078, -17.549], [-9.377, 4.742, -17.598], [-3.168, 4.525, -17.482], [-10.244, 6.911, -16.808], [-3.772, 6.585, -16.509], [2.264, 5.462, -16.474], [-6.773, 4.902, -16.36], [-0.341, 7.982, -16.31], [-0.978, 3.828, -16.336], [-6.863, 8.803, -16.264], [-9.122, 4.854, -16.234], [-10.302, 8.11, -14.37], [0.047, 0.333, -14.266], [-2.082, 1.793, -14.23], [-2.173, 6.992, -14.172], [-6.25, 6.9, -14.149], [0.045, 5.638, -14.147], [-4.273, 5.15, -14.105], [-8.984, 5.631, -13.981], [-7.876, 10.143, -12.162], [-6.078, 8.341, -12.1], [2.056, 3.147, -12.072], [-2.043, 8.283, -12.047], [-1.968, 2.914, -12.029], [-0.006, 4.435, -11.985], [-4.02, 9.66, -11.983], [-4.096, 4.119, -11.95], [-9.946, 7.165, -10.162], [-1.97, 1.454, -10.052], [-6.101, 7.013, -10.043], [-2.05, 7.019, -9.979], [-7.953, 11.425, -10.059], [-8.059, 5.543, -10.055], [-4.075, 5.626, -9.994], [0.008, 5.722, -9.94], [-9.987, 8.499, -8.058], [-6.05, 8.47, -8.043], [-2.042, 8.492, -8.02], [-1.989, 2.842, -8.024], [-8.002, 9.949, -8.068], [-8.069, 4.218, -8.006], [0.036, 4.226, -8.008], [-4.032, 4.208, -8.006], [-8.029, 5.667, -6.022], [-6.022, 7.089, -6.022], [-4.015, 5.667, -6.022], [-2.007, 7.089, -6.022], [4.015, 5.667, -6.022], [-10.037, 7.089, -6.022], [0.0, 5.667, -6.022], [-2.007, 1.422, -6.022], [-6.022, 8.5, -4.015], [-6.022, 2.833, -4.015], [2.007, 2.833, -4.015], [-2.007, 2.833, -4.015], [-8.029, 4.245, -4.015], [-4.015, 4.245, -4.015], [-8.029, 9.911, -4.015], [0.0, 4.245, -4.015], [-8.029, 5.667, -2.007], [-6.022, 7.089, -2.007], [-4.015, 5.667, -2.007], [-2.007, 7.089, -2.007], [4.015, 5.667, -2.007], [-10.037, 7.089, -2.007], [0.0, 5.667, -2.007], [-2.007, 1.422, -2.007], [-6.022, 8.5, 0.0], [-6.022, 2.833, 0.0], [-10.037, 8.5, 0.0], [-2.007, 2.833, 0.0], [-8.029, 4.245, 0.0], [-4.015, 4.245, 0.0], [-8.029, 9.911, 0.0], [0.0, 4.245, 0.0], [-8.029, 5.667, 2.007], [-6.022, 7.089, 2.007], [-4.015, 5.667, 2.007], [-2.007, 7.089, 2.007], [4.015, 5.667, 2.007], [-10.037, 7.089, 2.007], [0.0, 5.667, 2.007], [-2.007, 1.422, 2.007], [-6.022, 8.5, 4.015], [-6.022, 2.833, 4.015], [-10.037, 8.5, 4.015], [-2.007, 2.833, 4.015], [-8.029, 4.245, 4.015], [-4.015, 4.245, 4.015], [-8.029, 9.911, 4.015], [0.0, 4.245, 4.015], [-8.029, 5.667, 6.022], [-6.022, 7.089, 6.022], [-4.015, 5.667, 6.022], [-2.007, 7.089, 6.022], [4.015, 5.667, 6.022], [-10.037, 7.089, 6.022], [0.0, 5.667, 6.022], [-2.007, 1.422, 6.022], [0.003, 4.29, 8.028], [-8.084, 10.037, 8.126], [-3.984, 4.368, 8.132], [-6.204, 8.375, 8.01], [-8.023, 4.168, 8.134], [-10.059, 8.492, 8.058], [-1.861, 8.404, 8.018], [-1.999, 2.85, 8.122], [-8.1, 6.656, 8.896], [3.652, 5.992, 10.07], [-3.75, 6.121, 10.041], [0.239, 5.541, 10.161], [-10.256, 7.302, 10.285], [-5.984, 7.242, 10.218], [-1.657, 7.218, 10.188], [-2.192, 1.775, 10.362], [-5.93, 10.067, 10.485], [-6.084, 4.363, 10.613], [1.169, 3.66, 11.72], [-8.3, 10.036, 12.104], [-4.077, 5.306, 12.372], [-4.058, 9.685, 12.43], [-0.681, 1.26, 13.628], [-0.48, 5.012, 14.129], [-3.399, 7.438, 14.22], [-6.744, 5.819, 14.228], [-6.213, 9.908, 14.218], [-3.943, 3.292, 14.239], [-9.608, 8.74, 14.408], [1.949, 5.638, 14.996], [-1.631, 2.923, 15.044], [-10.759, 6.333, 15.11], [-1.177, 6.909, 15.17], [-7.39, 7.802, 15.208], [-4.558, 5.22, 15.382], [-3.991, 9.348, 15.434], [1.304, 4.904, 15.878], [0.944, 1.645, 15.9], [-1.997, 3.825, 15.92], [-7.715, 8.87, 15.956], [-4.863, 6.308, 16.031], [-1.456, 7.923, 15.989], [-8.294, 4.78, 16.057], [-8.42, 10.835, 17.018], [-8.93, 6.79, 17.171], [-2.647, 5.811, 17.188], [-5.569, 8.295, 17.205], [-6.09, 4.178, 17.258], [0.138, 3.436, 17.273], [-3.291, 1.723, 17.13], [-9.644, 8.691, 18.543], [-6.219, 10.307, 18.47], [-0.492, 5.426, 18.544], [-1.153, 1.357, 18.456], [-3.334, 7.769, 18.545], [-3.863, 3.69, 18.512], [-6.766, 6.203, 18.529], [2.115, 4.052, 19.249], [-10.521, 5.686, 19.152], [-0.748, 6.457, 19.266], [-1.34, 2.345, 19.256], [-3.608, 8.831, 19.212], [-4.152, 4.734, 19.21], [-7.046, 7.27, 19.19], [-8.309, 5.174, 20.436], [-4.863, 6.767, 20.47], [0.876, 1.948, 20.501], [-7.728, 9.25, 20.446], [-1.984, 4.347, 20.529], [1.444, 6.008, 20.517], [-1.428, 8.419, 20.519], [-8.946, 7.157, 21.703], [-5.531, 8.794, 21.719], [0.21, 3.908, 21.786], [3.659, 5.548, 21.749], [-2.686, 6.327, 21.764], [-3.23, 2.297, 21.804], [-6.148, 4.748, 21.748], [-9.229, 8.172, 22.447], [-5.791, 9.853, 22.41], [-0.068, 4.949, 22.49], [-0.565, 0.906, 22.502], [-2.975, 7.377, 22.447], [-3.535, 3.344, 22.481], [-6.395, 5.802, 22.439]]}, "structure_relaxed_in_r2scan": {"lattice_angstrom": [[4.015, 5.667, 0.0], [-12.044, 5.667, 0.0], [-1.919, 3.845, 43.253]], "species": ["Y", "Y", "Y", "Y", "Y", "Y", "Y", "C", "C", "C", "C", "C", "C", "C", "C", "C", "C", "C", "C", "C", "Y", "Y", "Y", "Y", "Y", "Y", "Y", "C", "As", "Ga", "As", "As", "As", "Ga", "Ga", "Y", "As", "Al", "Al", "Al", "Al", "As", "As", "As", "As", "As", "As", "As", "Ga", "Ga", "Ga", "Ga", "Al", "Al", "Al", "Al", "As", "As", "As", "As", "Ga", "As", "Ga", "As", "Ga", "As", "Ga", "As", "Al", "Al", "Al", "Al", "As", "As", "As", "As", "Ga", "As", "Ga", "As", "Ga", "As", "Ga", "As", "Al", "Al", "Al", "Al", "As", "As", "As", "As", "Ga", "As", "Ga", "As", "Ga", "As", "Ga", "As", "Al", "Al", "Al", "Al", "As", "As", "As", "As", "Ga", "As", "Ga", "As", "Ga", "As", "Ga", "As", "As", "As", "As", "Al", "As", "Al", "Al", "Al", "Ga", "Ga", "Ga", "Ga", "As", "As", "As", "As", "Y", "Y", "Al", "As", "As", "As", "Y", "Y", "Y", "Y", "Y", "Y", "Y", "C", "C", "C", "C", "C", "C", "C", "C", "C", "C", "C", "C", "C", "C", "Y", "Y", "Y", "Y", "Y", "Y", "Y", "C", "C", "C", "C", "C", "C", "C", "C", "C", "C", "C", "C", "C", "C", "Y", "Y", "Y", "Y", "Y", "Y", "Y", "C", "C", "C", "C", "C", "C", "C", "C", "C", "C", "C", "C", "C", "C"], "cartesian_positions_angstrom": [[-4.487, 7.959, -19.52], [1.133, 3.098, -19.47], [-7.894, 6.301, -19.533], [-2.328, 1.46, -19.454], [-1.7, 5.542, -19.501], [-5.1, 3.931, -19.472], [-7.282, 10.302, -19.38], [-2.284, 7.541, -18.31], [-5.675, 5.962, -18.349], [-0.178, 0.885, -18.309], [-8.634, 8.19, -18.255], [0.416, 5.012, -18.254], [-2.933, 3.459, -18.199], [-5.98, 6.996, -17.592], [-9.014, 9.218, -17.565], [-0.51, 1.931, -17.602], [-2.49, 8.598, -17.559], [0.085, 6.094, -17.581], [-9.462, 4.747, -17.645], [-3.184, 4.527, -17.491], [-10.266, 6.89, -16.83], [-3.746, 6.588, -16.483], [2.181, 5.404, -16.428], [-6.768, 4.885, -16.348], [-0.354, 7.979, -16.32], [-1.019, 3.814, -16.359], [-6.799, 8.792, -16.285], [-9.117, 4.894, -16.273], [-10.277, 8.098, -14.366], [0.054, 0.334, -14.279], [-2.111, 1.795, -14.254], [-2.155, 6.995, -14.126], [-6.231, 6.915, -14.125], [0.013, 5.627, -14.153], [-4.3, 5.133, -14.083], [-8.969, 5.624, -14.023], [-7.868, 10.131, -12.15], [-6.054, 8.355, -12.102], [2.065, 3.141, -12.078], [-2.044, 8.308, -12.041], [-1.965, 2.902, -12.048], [-0.007, 4.419, -11.977], [-4.011, 9.692, -11.962], [-4.086, 4.118, -11.913], [-9.949, 7.181, -10.145], [-1.967, 1.45, -10.054], [-6.093, 7.026, -10.036], [-2.044, 7.031, -9.971], [-7.946, 11.424, -10.065], [-8.061, 5.566, -10.048], [-4.068, 5.641, -9.99], [0.006, 5.725, -9.949], [-9.989, 8.511, -8.057], [-6.048, 8.479, -8.046], [-2.04, 8.501, -8.022], [-1.988, 2.844, -8.035], [-8.001, 9.962, -8.061], [-8.066, 4.231, -7.998], [0.033, 4.24, -8.006], [-4.029, 4.22, -7.999], [-8.029, 5.667, -6.022], [-6.022, 7.089, -6.022], [-4.015, 5.667, -6.022], [-2.007, 7.089, -6.022], [4.015, 5.667, -6.022], [-10.037, 7.089, -6.022], [0.0, 5.667, -6.022], [-2.007, 1.422, -6.022], [-6.022, 8.5, -4.015], [-6.022, 2.833, -4.015], [2.007, 2.833, -4.015], [-2.007, 2.833, -4.015], [-8.029, 4.245, -4.015], [-4.015, 4.245, -4.015], [-8.029, 9.911, -4.015], [0.0, 4.245, -4.015], [-8.029, 5.667, -2.007], [-6.022, 7.089, -2.007], [-4.015, 5.667, -2.007], [-2.007, 7.089, -2.007], [4.015, 5.667, -2.007], [-10.037, 7.089, -2.007], [0.0, 5.667, -2.007], [-2.007, 1.422, -2.007], [-6.022, 8.5, 0.0], [-6.022, 2.833, 0.0], [-10.037, 8.5, 0.0], [-2.007, 2.833, 0.0], [-8.029, 4.245, 0.0], [-4.015, 4.245, 0.0], [-8.029, 9.911, 0.0], [0.0, 4.245, 0.0], [-8.029, 5.667, 2.007], [-6.022, 7.089, 2.007], [-4.015, 5.667, 2.007], [-2.007, 7.089, 2.007], [4.015, 5.667, 2.007], [-10.037, 7.089, 2.007], [0.0, 5.667, 2.007], [-2.007, 1.422, 2.007], [-6.022, 8.5, 4.015], [-6.022, 2.833, 4.015], [-10.037, 8.5, 4.015], [-2.007, 2.833, 4.015], [-8.029, 4.245, 4.015], [-4.015, 4.245, 4.015], [-8.029, 9.911, 4.015], [0.0, 4.245, 4.015], [-8.029, 5.667, 6.022], [-6.022, 7.089, 6.022], [-4.015, 5.667, 6.022], [-2.007, 7.089, 6.022], [4.015, 5.667, 6.022], [-10.037, 7.089, 6.022], [0.0, 5.667, 6.022], [-2.007, 1.422, 6.022], [0.015, 4.3, 8.022], [-8.076, 10.04, 8.14], [-3.972, 4.364, 8.124], [-6.138, 8.423, 7.99], [-7.996, 4.185, 8.128], [-10.054, 8.498, 8.056], [-1.855, 8.407, 8.013], [-1.983, 2.855, 8.135], [-8.072, 6.708, 8.797], [3.676, 6.019, 10.068], [-3.736, 6.114, 10.036], [0.249, 5.556, 10.188], [-10.242, 7.317, 10.256], [-5.966, 7.236, 10.165], [-1.65, 7.217, 10.166], [-2.159, 1.803, 10.381], [-5.924, 10.06, 10.525], [-6.04, 4.36, 10.637], [1.159, 3.631, 11.716], [-8.294, 10.02, 12.095], [-4.001, 5.289, 12.372], [-4.027, 9.698, 12.438], [-0.691, 1.238, 13.64], [-0.493, 5.0, 14.092], [-3.414, 7.438, 14.236], [-6.733, 5.815, 14.238], [-6.203, 9.893, 14.234], [-3.982, 3.278, 14.268], [-9.608, 8.817, 14.403], [1.938, 5.642, 15.017], [-1.649, 2.937, 15.028], [-10.738, 6.346, 15.104], [-1.216, 6.894, 15.173], [-7.382, 7.806, 15.226], [-4.609, 5.189, 15.435], [-3.982, 9.352, 15.456], [1.259, 4.914, 15.884], [0.938, 1.645, 15.886], [-2.055, 3.79, 15.934], [-7.737, 8.87, 15.977], [-4.869, 6.311, 16.04], [-1.487, 7.876, 16.032], [-8.294, 4.78, 16.077], [-8.465, 10.841, 17.032], [-8.934, 6.807, 17.135], [-2.67, 5.79, 17.196], [-5.606, 8.296, 17.216], [-6.112, 4.145, 17.285], [0.097, 3.43, 17.264], [-3.323, 1.679, 17.153], [-9.664, 8.663, 18.562], [-6.233, 10.302, 18.496], [-0.532, 5.411, 18.553], [-1.175, 1.38, 18.463], [-3.365, 7.75, 18.568], [-3.88, 3.655, 18.551], [-6.776, 6.184, 18.529], [2.092, 4.034, 19.246], [-10.533, 5.692, 19.153], [-0.77, 6.439, 19.292], [-1.35, 2.359, 19.277], [-3.643, 8.815, 19.231], [-4.17, 4.708, 19.232], [-7.057, 7.253, 19.19], [-8.306, 5.196, 20.422], [-4.866, 6.754, 20.486], [0.849, 1.944, 20.532], [-7.76, 9.228, 20.456], [-1.97, 4.37, 20.545], [1.439, 6.013, 20.499], [-1.451, 8.398, 20.539], [-8.953, 7.152, 21.695], [-5.529, 8.804, 21.726], [0.227, 3.926, 21.806], [3.654, 5.536, 21.737], [-2.69, 6.334, 21.79], [-3.237, 2.295, 21.824], [-6.136, 4.742, 21.741], [-9.219, 8.159, 22.458], [-5.81, 9.864, 22.4], [-0.059, 4.968, 22.504], [-0.552, 0.893, 22.504], [-2.985, 7.39, 22.466], [-3.548, 3.337, 22.498], [-6.402, 5.803, 22.418]]}}], "notes_on_the_results": {"notes": ["in 2 of its 3 cells the two crystals have mixed, so the interface isn't abrupt: the barrier there is that of the mixed layer found, and not of the contact's own crystal and face, and the interface energy includes the heat of that reaction, as far as this thin cell and short search let it go", "the search could add or remove atoms at the chemical potentials given, as if from a reservoir, and the interface energy includes what that gained; had the two crystals been their only source, with pure elements left over or the alloy's proportions shifted, the same cells would give 0.38 J/m², or less if those elements reacted in turn"]}, "run_times": ["structure search with the learned potential PET-MAD, 5 runs (201 to 257 atoms): 688 to 1,257 s each on 16 vCPUs (AMD EPYC, Intel Xeon).", "r²SCAN relaxation in our DFT code, 3 runs (201 to 212 atoms): 331 to 453 s each on 16 vCPUs (AMD EPYC).", "r²SCAN single point in our DFT code (211 atoms): 737 s on 60 vCPUs (Intel Xeon).", "r²SCAN single point in our DFT code, 2 runs (201 to 212 atoms): 99 to 176 s each on 60 vCPUs (AMD EPYC, Intel Xeon)."]}